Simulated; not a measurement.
{"formula": "TaPd2", "space_group": "Immm", "property": "relaxed structure and formation energy", "method": {"name": "r²SCAN", "program": "dft", "known_error": "On alloys and other crystals with few anions or none in our tests, it missed measured formation enthalpies by 0.05 eV per atom and volumes by 1.5% on average."}, "notes": ["A learned potential took the relaxation's first steps, and DFT finished it. No distortion of lower symmetry was looked for, except any that an order of spins or orbitals brings, so the crystal may be unstable against one.", "The values with spin–orbit coupling rest on a further run, with no atom moved. All the others leave it out.", "The hull is built from a list of measured and predicted phases of these elements, in the same method. Most of those were relaxed by a learned potential and then loosely by DFT, which in a few left the potential's cell as it was.", "In our tests the cohesive energies of 22 transition metals missed by 0.4 eV per atom on average, and a compound carries its elements' errors in proportion.", "The states at the Fermi level are averaged over about 0.1 eV.", "The formation energy is relative to bcc Ta and fcc Pd (ferromagnetic in r²SCAN, unlike the real metal; the moments lower it by about 10 meV per atom)."], "caution": "Some of these results are doubtful; see the notes after them.", "structure": {"cell": {"a": 2.881, "b": 3.83, "c": 8.447}, "sites": [["Ta", "2a", 0, 0, 0], ["Pd", "4i", 0, 0, 0.335]], "relaxed_in": "r²SCAN", "before_relaxation": {"source": "a measured one from the Crystallography Open Database", "space_group": "Immm", "cell": {"a": 2.896, "b": 3.79, "c": 8.397}, "sites": [["Ta", "2a", 0, 0, 0], ["Pd", "4i", 0, 0, 0.339]]}}, "values": {"formation_energy_eV_per_atom": -0.456, "energy_above_hull_meV_per_atom": 0, "cohesive_energy_eV_per_atom": 5.84, "band_gap_eV": 0.0, "states_at_fermi_level_per_eV_per_atom": 0.57, "unenhanced_sommerfeld_coefficient_mJ_per_K2_per_mol_of_atoms": 1.34, "density_g_per_cm3": 14.03, "volume_Å3_per_atom": 15.54, "magnetic_order": "none", "formation_energy_with_spin_orbit_eV_per_atom": -0.455, "band_gap_with_spin_orbit_eV": 0.0, "states_at_fermi_level_with_spin_orbit_per_eV_per_atom": 0.57, "dimensions_of_bonding": 3, "is_polar": false, "nearest_neighbours_Å": {"Ta–Pd": 2.77}, "neighbours": {"Ta": "10 Pd (8 at 2.77 and 2 at 2.83 Å) and 2 Ta at 2.88 Å [cuboctahedron]", "Pd": "5 Ta (4 at 2.77 and 1 at 2.83 Å) and 7 Pd (5 at 2.79 and 2 at 2.88 Å) [cuboctahedron]"}, "lowest_mixture_of_other_formulas": [{"formula": "TaPd3", "space_group": "I4/mmm", "share_of_atoms": 0.667, "formation_energy_eV_per_atom": -0.481, "structure_is_from": "the Materials Project"}, {"formula": "TaPd", "space_group": "P4/nmm", "share_of_atoms": 0.333, "formation_energy_eV_per_atom": -0.374, "structure_is_from": "the Materials Project"}], "energy_above_that_mixture_meV_per_atom": -11}, "measured": ["Measured at an unlisted temperature: a = 2.896 Å, b = 3.790 Å and c = 8.397 Å (Giessen and Grant, Journal of the Less-Common Metals 8, 114, 1965; COD 1523675). The relaxed volume is 1.1% larger. In the measured cell, the relaxed fractional coordinates put every atom within 0.04 Å of its measured place.", "Measured: volume 15.36 Å³/atom (diffraction)."], "notes_on_the_results": {"notes": ["Learned potentials relaxed some other structures of this formula and put them higher, and DFT didn't calculate them, so one may still be lower. The nearest is in space group I4/mmm, and is estimated to lie about 10 meV per atom higher.", "The relaxed crystal is itself among the listed phases, one from the Materials Project, and the Materials Project or the COD lists a sample in its space group.", "No lower state came from starting with parallel or opposed spins."]}, "run_times": {"relaxation_and_ground_state": ["r²SCAN single point, 12 runs: from 2 s (3 atoms, 648 k-points, light settings) to 31 s (6 atoms, 480 k-points, spin-polarised, light settings) on 4 vCPUs (Intel Xeon), summing to 2.9 min.", "r²SCAN relaxation (3 atoms, 960 k-points, 5 steps): 75 s on 4 vCPUs (Intel Xeon).", "r²SCAN relaxation (3 atoms, 4,608 k-points, 6 steps): 2.5 min on 16 vCPUs (Intel Xeon).", "r²SCAN single point with band energies (3 atoms, 960 k-points, bands at 711 k-points): 12 s on 4 vCPUs (Intel Xeon).", "r²SCAN single point with density of states (3 atoms, 3,087 k-points): 14 s on 4 vCPUs (Intel Xeon).", "r²SCAN+SOC single point with density of states (3 atoms, 3,087 k-points): 69 s on 16 vCPUs (Intel Xeon).", "Together these used 77 vCPU-minutes."]}}